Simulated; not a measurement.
{"formula": "KRaYB6O12", "space_group": "R3", "property": "relaxed structure and formation energy", "method": {"name": "r²SCAN", "program": "dft", "known_error": "On oxides and halides in our tests, it missed measured formation enthalpies by 0.07 eV per atom and volumes by 1% on average."}, "notes": ["A learned potential took the relaxation's first steps, and DFT finished it. No distortion of lower symmetry was looked for, except any that an order of spins or orbitals brings, so the crystal may be unstable against one.", "The values with spin–orbit coupling rest on a further run, with no atom moved. All the others leave it out.", "The hull is built from a list of measured and predicted phases of these elements, in the same method. Most of those were relaxed by a learned potential and then loosely by DFT, which in a few left the potential's cell as it was.", "In our tests the cohesive energies of 22 transition metals missed by 0.4 eV per atom on average, and a compound carries its elements' errors in proportion.", "A label such as B1 counts that element's sites, in the structure's order.", "Our list of phases has no other structure of this formula, so none was compared.", "Nearly all the compounds of Ra from which the hull is built are copies of like elements' compounds, so a missing competing phase is likelier than usual.", "Radium has no stable isotope, so this crystal is radioactive.", "The gap in r²SCAN is typically 20 to 30% too narrow, by our tests."], "values": {"formation_energy_eV_per_atom": -2.862, "energy_above_hull_meV_per_atom": 9, "cohesive_energy_eV_per_atom": 6.56, "band_gap_eV": 5.76, "gap_is_direct": false, "least_direct_gap_eV": 5.82, "density_g_per_cm3": 3.78, "volume_Å3_per_atom": 12.79, "magnetic_order": "none", "formation_energy_with_spin_orbit_eV_per_atom": -2.861, "band_gap_with_spin_orbit_eV": 5.75, "least_direct_gap_with_spin_orbit_eV": 5.83, "dimensions_of_bonding": 3, "is_polar": true, "nearest_neighbours_Å": {"B–O": 1.32, "Y–O": 2.26, "Ra–O": 2.88, "K–O": 2.97}, "neighbours": {"K": "9 O (3 at 2.97, 3 at 2.98 and 3 at 2.99 Å)", "Ra": "9 O (3 at 2.88, 3 at 2.92 and 3 at 2.99 Å)", "Y": "6 O (3 at 2.26 and 3 at 2.27 Å) [YO₆ octahedron, angles 83 to 96°]", "B1 and B2": "3 O at 1.32 to 1.40 Å", "O1 and O3": "1 B at 1.32 to 1.33 Å, 1 Y at 2.26 to 2.27 Å, 1 Ra at 2.88 to 2.92 Å and 1 K at 2.98 to 2.99 Å", "O2": "2 B at 1.40 Å (123° apart) and 1 K at 2.97 Å", "O4": "2 B at 1.40 Å (123° apart) and 1 Ra at 2.99 Å"}, "shortest_distances_of_other_pairs_Å": {"K–Y": 3.73, "Ra–Y": 3.76}, "lowest_mixture_of_other_formulas": [{"formula": "KRaB5O9", "space_group": "P2_1/c", "share_of_atoms": 0.762, "formation_energy_eV_per_atom": -2.713, "structure_is_by_analogy": true}, {"formula": "YBO3", "space_group": "Cmcm", "share_of_atoms": 0.238, "formation_energy_eV_per_atom": -3.377, "structure_is_from": "the Materials Project"}], "energy_above_that_mixture_meV_per_atom": 9}, "structure": {"cell": {"a": 7.263, "c": 17.631}, "sites": [["K", "3a", 0, 0, 0.0004], ["Ra", "3a", 0, 0, 0.4252], ["Y", "3a", 0, 0, 0.212], ["B", "9b", 0.049, 0.2156, 0.7993], ["B", "9b", 0.1708, 0.7211, 0.2959], ["O", "9b", 0.0179, 0.7705, 0.2949], ["O", "9b", 0.053, 0.2106, 0.6293], ["O", "9b", 0.0889, 0.4144, 0.8015], ["O", "9b", 0.1715, 0.7137, 0.4648]], "relaxed_in": "r²SCAN", "before_relaxation": {"source": "a guess, made by putting other elements into another crystal's structure, with its cell estimated from like compounds, by learned potentials and a fit to DFT's volumes", "space_group": "R3", "cell": {"a": 7.21, "c": 17.795}, "sites": [["K", "3a", 0, 0, 0], ["Ra", "3a", 0, 0, 0.4255], ["Y", "3a", 0, 0, 0.212], ["B", "9b", 0.0463, 0.2163, 0.8012], ["B", "9b", 0.1682, 0.7193, 0.2947], ["O", "9b", 0.0123, 0.7667, 0.2945], ["O", "9b", 0.051, 0.2118, 0.6282], ["O", "9b", 0.0839, 0.4157, 0.8018], ["O", "9b", 0.1685, 0.7111, 0.4675]]}}, "notes_on_the_results": {"notes": ["Through its 9 O, Ra shares a face with 1 Y, edges with 3 B, and corners with 3 Y and 6 B. Through its 6 O, Y shares a face with 1 Ra, and corners with 3 Ra and 6 B. Through its 3 O, B1 shares an edge with 1 Ra, and corners with 1 Ra, 1 Y and 2 B (B–O–B 123°). Through its 3 O, B2 shares corners with 1 Ra, 1 Y and 2 B (B–O–B 123°). That count leaves out K.", "The formation energy is relative to bcc K, bcc Ra, hcp Y (ferromagnetic in r²SCAN, unlike the real metal; the moments lower that metal by about 40 meV per Y atom), α-rhombohedral B and O₂ molecules.", "The relaxed crystal is itself among the listed phases, one built by analogy with a form of KBaYB₆O₁₂.", "No moments survive from a start with parallel spins.", "The band gap is indirect, from a point near k = (0.51, −0.42, 0.48) to Γ. The least direct gap lies at Γ. Here k is in the reciprocal axes of the conventional cell."]}, "run_times": {"relaxation_and_ground_state": ["The learned potential PET-MAD, first guess at the structure, which DFT may not use (21 atoms): 16 s on 4 vCPUs (Intel Xeon).", "r²SCAN single point, 3 runs (21 atoms): from 14 s (3×3×3 k-mesh) to 79 s (50 k-points, spin-polarised) on 4 vCPUs (Intel Xeon), summing to 2.4 min.", "r²SCAN relaxation (21 atoms, 50 k-points, 8 steps): 46 s on 16 vCPUs (Intel Xeon).", "r²SCAN single point with band energies (21 atoms, 50 k-points, bands at 41 k-points): 28 s on 16 vCPUs (Intel Xeon).", "r²SCAN single point with band energies (21 atoms, 50 k-points, bands at 11 k-points): 39 s on 4 vCPUs (Intel Xeon).", "r²SCAN+SOC single point with band energies (21 atoms, 3×3×3 k-mesh, bands at 9 k-points): 44 s on 16 vCPUs (Intel Xeon).", "Together these used 45 vCPU-minutes."]}}